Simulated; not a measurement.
{"material": "Hf0.5Zr0.5O2 with Sc on 6.25% of the cation sites and F on 3.12% of the anion sites, stress-free", "wanted": "its permittivity, stiffness and piezoelectric constants", "series": ["Hf0.5Zr0.5O2 with 2 X on cation sites and 2 F on anion sites, in a cell of 32 formula units, stress-free: the element X changes", "Hf0.5Zr0.5O2 with n Sc on cation sites and n F on anion sites, in a cell of 32 formula units, stress-free: the number n changes", "Fluorite oxides with 2 Sc on cation sites and 2 F on anion sites, in a cell of 32 formula units, stress-free: the host changes", "Hf0.5Zr0.5O2 with 2 Sc on cation sites and 2 X on anion sites, in a cell of 32 formula units, stress-free: the element X changes"], "method": "Plane-wave PAW DFT in our DFT code, at 0 K, in a neutral periodic cell of 32 formula units, Hf15Zr15Sc2O62F2, with a smooth cutoff centred at 570 eV (510 in HSE06). Structures were searched with the learned potential PET-MAD, and relaxed on the forces of r²SCAN+rVV10. The cations are in one fixed quasi-random arrangement. Vacancies and guest anions are on the lowest sites that a search of each stress-free phase found. The search for the tetragonal phase leans against forms in which Hf and Zr lose their eighth bond, so such a form can lie lower. The cell's edges are relaxed and its angles held, but for the monoclinic one. Values in r²SCAN, PBEsol, LDA and HSE06 are each relaxed again in that functional, on its own lattice. Gaps are between the last filled and the first empty level on four k-points that include Γ, after a search for lower electronic states. Optical permittivities and Born charges are by perturbation theory, on k-points that our DFT code refines. The ions' harmonic response, the stiffness and the Berry phases are by finite differences on the k-point (¼, ¼, ¼), and in HSE06 on those four points.", "definitions": "Permittivities are relative and at fixed strain, stiffnesses are at fixed field, and piezoelectric constants are the proper ones. All are those of one domain, with no part from moving walls, hopping defects or a change of phase. Axes 1, 2 and 3 are x, y and z, which lie along or near each cell's a, b and c. In the polar phase a is the long axis, and c points along the polarisation as counted from the fluorite structure. The tetragonal phase has a cell like the fluorite's, and its fourfold axis is that of its largest shift, which is usually a. d33f is along c, with the plane across it clamped. A mean is a third of the trace. The effective polar frequency is that at which one vibration with all the Born charges' strength would give the ions' part of the permittivity. The shifts are means along axis 3, for a field or a strain along it, and linearity is tested only there. Coordinations are Hoppe's effective ones.", "known_errors": ["Mean errors of r²SCAN+rVV10 against measurements at room temperature, with marks that were set beforehand: monoclinic and polar fluorites' static permittivity, 17% on 4 values (mark 25%); bulk yttria-stabilised zirconia's static permittivity, 21% on 4 values (mark 20%) and 44% on 1 change with doping, which misses; doped tetragonal and cubic films' static permittivity, 41% on 6 values (mark 25%), which misses; yttria-stabilised zirconia's optical permittivity, 9% on 1 value (mark 10%).", "For HfO2 and its alloys alone, the sizes were off by these amounts: static permittivity −31 to +145% (8 values).", "For ZrO2 and its alloys alone, the sizes were off by these amounts: static permittivity −11 to +27% (6 values); optical permittivity +9% (1 value).", "Laboratories differ by up to about half on these permittivities. Stiffnesses, piezoelectric constants, strained films and uncompensated vacancies weren't checked against measurements.", "Against denser k-meshes, in one or two doped cells, the semilocal permittivities, stiffnesses and e33 moved by 0.2% at most, and the shears' e by under 2%, but the one k-point splits tetragonal HfO2's two equal principal values by up to 6%.", "In 16 polar cells VASP, along our DFT code's patterns of shifts, differed on average by 2.9% in the ions' part of ε33, 3.7% in e33 and 0.6% in C33.", "In 3 doped hafnias, the standard deviation between two or three quasi-random arrangements was 0 to 2% in the monoclinic phase's mean static permittivity, 1 to 5% in the polar one's, 18 to 39% in the tetragonal one's and 7 to 43% in e33.", "In 5 doped zirconias, the standard deviation between two or three quasi-random arrangements was 0 to 1% in the monoclinic phase's mean static permittivity, 1 to 10% in the polar one's, 2 to 7% in the tetragonal one's and 3 to 32% in e33."], "doubts": ["Some of these results are doubtful; see the notes after them."], "phases": {"polar orthorhombic (Pca2₁)": {"mean_static_permittivity": {"r²SCAN+rVV10": 22.2, "r²SCAN": 23.0, "PBEsol": 23.6, "LDA": 22.1, "HSE06": 22.1}, "static_permittivity_11_22_33": {"r²SCAN+rVV10": [19.6, 23.5, 23.6], "r²SCAN": [20.1, 24.4, 24.4], "PBEsol": [20.8, 25.4, 24.5], "LDA": [19.7, 23.8, 22.9], "HSE06": [19.3, 23.4, 23.5]}, "mean_optical_permittivity": {"r²SCAN+rVV10": 4.82, "r²SCAN": 4.79, "PBEsol": 5.24, "LDA": 5.24, "HSE06": 4.47}, "e33_C_per_m2": {"r²SCAN+rVV10": -1.39, "r²SCAN": -1.26, "PBEsol": -1.32, "LDA": -1.49, "HSE06": -1.24}, "e31_C_per_m2": {"r²SCAN+rVV10": -1.55, "r²SCAN": -1.81, "PBEsol": -1.52, "LDA": -1.2, "HSE06": -1.89}, "e32_C_per_m2": {"r²SCAN+rVV10": -1.59, "r²SCAN": -1.6, "PBEsol": -1.54, "LDA": -1.47, "HSE06": -1.55}, "e15_C_per_m2": {"r²SCAN+rVV10": -0.25, "r²SCAN": -0.31, "PBEsol": -0.26, "LDA": -0.19, "HSE06": -0.34}, "e24_C_per_m2": {"r²SCAN+rVV10": 0.62, "r²SCAN": 0.61, "PBEsol": 0.65, "LDA": 0.67, "HSE06": 0.52}, "d33_pm_per_V": {"r²SCAN+rVV10": -2.1, "r²SCAN": -1.5, "PBEsol": -2.0, "LDA": -2.7, "HSE06": -1.4}, "d31_pm_per_V": {"r²SCAN+rVV10": -2.4, "r²SCAN": -3.7, "PBEsol": -2.5, "LDA": -1.1, "HSE06": -4.1}, "d32_pm_per_V": {"r²SCAN+rVV10": -2.4, "r²SCAN": -2.3, "PBEsol": -2.4, "LDA": -2.3, "HSE06": -2.0}, "d15_pm_per_V": {"r²SCAN+rVV10": -2.8, "r²SCAN": -3.6, "PBEsol": -3.0, "LDA": -1.9, "HSE06": -4.0}, "d24_pm_per_V": {"r²SCAN+rVV10": 6.8, "r²SCAN": 6.8, "PBEsol": 7.8, "LDA": 7.6, "HSE06": 5.6}, "d33f_pm_per_V": {"r²SCAN+rVV10": -3.6, "r²SCAN": -3.22, "PBEsol": -3.55, "LDA": -3.85, "HSE06": -3.11}, "C11_C22_C33_GPa": {"r²SCAN+rVV10": [388, 395, 388], "r²SCAN": [365, 393, 390], "PBEsol": [372, 378, 373], "LDA": [409, 398, 386], "HSE06": [360, 403, 400]}, "C23_C13_C12_GPa": {"r²SCAN+rVV10": [129, 113, 149], "r²SCAN": [128, 104, 139], "PBEsol": [127, 112, 145], "LDA": [136, 129, 165], "HSE06": [130, 100, 136]}, "C44_C55_C66_GPa": {"r²SCAN+rVV10": [91, 92, 129], "r²SCAN": [89, 86, 124], "PBEsol": [84, 86, 122], "LDA": [89, 95, 132], "HSE06": [92, 85, 124]}, "Hill_bulk_and_shear_moduli_GPa": {"r²SCAN+rVV10": [217, 113], "r²SCAN": [210, 110], "PBEsol": [210, 106], "LDA": [228, 112], "HSE06": [210, 111]}, "gap_eV": {"r²SCAN+rVV10": 4.54, "r²SCAN": 4.54, "PBEsol": 4.0, "LDA": 4.02, "HSE06": 5.71}, "lattice_constants_A": {"r²SCAN+rVV10": [5.247, 5.038, 5.068], "r²SCAN": [5.263, 5.049, 5.083], "PBEsol": [5.239, 5.032, 5.061], "LDA": [5.193, 4.994, 5.018], "HSE06": [5.254, 5.044, 5.078]}, "what_explains_them_in_r²SCAN+rVV10": {"volume_per_cation_site_A3": 33.49, "density_g_per_cm3": 8.004, "by_element": {"Sc": {"coordination": 6.9, "bond_A": 2.148, "bader_charge_e": 2.14, "mean_born_charge_e": 3.96, "shift_against_O_pm_per_MV_per_cm": 0.89, "shift_against_O_pm_per_percent_of_strain": -1.37}, "Hf": {"coordination": 6.8, "bond_A": 2.131, "bader_charge_e": 2.73, "mean_born_charge_e": 5.22, "shift_against_O_pm_per_MV_per_cm": 0.72, "shift_against_O_pm_per_percent_of_strain": -0.98}, "Zr": {"coordination": 6.7, "bond_A": 2.144, "bader_charge_e": 2.69, "mean_born_charge_e": 5.3, "shift_against_O_pm_per_MV_per_cm": 0.79, "shift_against_O_pm_per_percent_of_strain": -1.04}, "O": {"coordination": 3.4, "bond_A": 2.135, "bader_charge_e": -1.35, "mean_born_charge_e": -2.62}, "F": {"coordination": 2.9, "bond_A": 2.211, "bader_charge_e": -0.82, "mean_born_charge_e": -1.54, "shift_against_O_pm_per_MV_per_cm": -0.42, "shift_against_O_pm_per_percent_of_strain": 0.59}}, "largest_shear_stress_that_the_held_shape_leaves_GPa": 0.5, "anions'_mean_polar_shift_A": 0.286, "vacancies'_and_guest_anions'_sites": [{"what": "F", "bonded_sites": ["Hf", "Sc", "Zr"], "nearest_dopant_A": 2.0}, {"what": "F", "bonded_sites": ["Hf", "Sc", "Zr"], "nearest_dopant_A": 2.0}], "effective_polar_frequency_per_cm": 311, "ions'_part_of_the_permittivity_33": {"linear": 18.9, "between fields of ±1 MV/cm": 18.9}, "with_the_ions_clamped": {"e33_C_per_m2": 0.61, "C33_GPa": 431}, "ions'_part_of_e33_C_per_m2": {"linear": -2.0, "between strains of ±0.5%": -2.0}}}, "tetragonal (P4₂/nmc)": {"mean_static_permittivity": {"r²SCAN+rVV10": 57.1, "r²SCAN": 67.4, "PBEsol": 61.0, "LDA": 47.3, "HSE06": 61.5}, "static_permittivity's_principal_values": {"r²SCAN+rVV10": [18.4, 73.0, 80.0], "r²SCAN": [18.6, 71.2, 112.6], "PBEsol": [19.9, 77.0, 86.1], "LDA": [19.5, 56.4, 65.9], "HSE06": [18.7, 64.7, 101.0]}, "mean_optical_permittivity": {"r²SCAN+rVV10": 4.84, "r²SCAN": 4.81, "PBEsol": 5.27, "LDA": 5.31, "HSE06": 4.51}, "gap_eV": {"r²SCAN+rVV10": 4.8, "r²SCAN": 4.82, "PBEsol": 4.23, "LDA": 4.15, "HSE06": 5.99}, "lattice_constants_A": {"r²SCAN+rVV10": [5.192, 5.068, 5.07], "r²SCAN": [5.216, 5.08, 5.082], "PBEsol": [5.178, 5.062, 5.063], "LDA": [5.108, 5.02, 5.02], "HSE06": [5.201, 5.072, 5.074]}, "share_of_Hf_and_Zr_with_eight_bonds_of_those_that_vacancies_allow": {"r²SCAN+rVV10": 1.0, "r²SCAN": 0.9, "PBEsol": 0.97, "LDA": 1.0, "HSE06": 0.93}, "no_value": {"r²SCAN+rVV10": "It's unstable against some strain, so nothing that rests on its stiffness is given."}, "what_explains_them_in_r²SCAN+rVV10": {"volume_per_cation_site_A3": 33.35, "density_g_per_cm3": 8.038, "by_element": {"Sc": {"coordination": 6.1, "bond_A": 2.115, "bader_charge_e": 2.14, "mean_born_charge_e": 3.95, "shift_against_O_pm_per_MV_per_cm": 2.67}, "Hf": {"coordination": 6.4, "bond_A": 2.13, "bader_charge_e": 2.74, "mean_born_charge_e": 5.28, "shift_against_O_pm_per_MV_per_cm": 3.27}, "Zr": {"coordination": 6.8, "bond_A": 2.156, "bader_charge_e": 2.7, "mean_born_charge_e": 5.37, "shift_against_O_pm_per_MV_per_cm": 2.83}, "O": {"coordination": 3.3, "bond_A": 2.141, "bader_charge_e": -1.36, "mean_born_charge_e": -2.65}, "F": {"coordination": 2.4, "bond_A": 2.165, "bader_charge_e": -0.81, "mean_born_charge_e": -1.58, "shift_against_O_pm_per_MV_per_cm": -5.53}}, "largest_shear_stress_that_the_held_shape_leaves_GPa": 0.4, "anions'_mean_tetragonal_shift_along_a_b_c_A": [0.27, 0.01, 0.0], "vacancies'_and_guest_anions'_sites": [{"what": "F", "bonded_sites": ["Hf", "Sc", "Zr", "Zr"], "nearest_dopant_A": 2.1}, {"what": "F", "bonded_sites": ["Hf", "Hf", "Sc", "Zr"], "nearest_dopant_A": 2.1}], "effective_polar_frequency_per_cm": 180, "ions'_part_of_the_permittivity_33": {"linear": 72.7, "between fields of ±1 MV/cm": 74.4}}}, "monoclinic (P2₁/c)": {"mean_static_permittivity": {"r²SCAN+rVV10": 18.0, "r²SCAN": 18.4, "PBEsol": 19.0, "LDA": 18.0, "HSE06": 17.7}, "static_permittivity's_principal_values": {"r²SCAN+rVV10": [15.0, 18.9, 20.2], "r²SCAN": [15.4, 19.2, 20.5], "PBEsol": [15.8, 19.8, 21.3], "LDA": [14.9, 18.8, 20.3], "HSE06": [15.1, 18.4, 19.6]}, "mean_optical_permittivity": {"r²SCAN+rVV10": 4.66, "r²SCAN": 4.63, "PBEsol": 5.04, "LDA": 5.05, "HSE06": 4.32}, "Hill_bulk_and_shear_moduli_GPa": {"r²SCAN+rVV10": [186, 96]}, "gap_eV": {"r²SCAN+rVV10": 4.33, "r²SCAN": 4.34, "PBEsol": 3.77, "LDA": 3.77, "HSE06": 5.5}, "lattice_constants_A": {"r²SCAN+rVV10": [5.283, 5.115, 5.197], "r²SCAN": [5.316, 5.139, 5.192], "PBEsol": [5.29, 5.119, 5.181], "LDA": [5.232, 5.072, 5.151], "HSE06": [5.313, 5.142, 5.178]}, "what_explains_them_in_r²SCAN+rVV10": {"angles_deg": [90.0, 90.0, 99.3], "volume_per_cation_site_A3": 34.65, "density_g_per_cm3": 7.736, "by_element": {"Sc": {"coordination": 6.8, "bond_A": 2.144, "bader_charge_e": 2.14, "mean_born_charge_e": 3.95, "shift_against_O_pm_per_MV_per_cm": 0.53}, "Hf": {"coordination": 6.7, "bond_A": 2.127, "bader_charge_e": 2.72, "mean_born_charge_e": 5.15, "shift_against_O_pm_per_MV_per_cm": 0.52}, "Zr": {"coordination": 6.7, "bond_A": 2.138, "bader_charge_e": 2.68, "mean_born_charge_e": 5.23, "shift_against_O_pm_per_MV_per_cm": 0.53}, "O": {"coordination": 3.5, "bond_A": 2.133, "bader_charge_e": -1.35, "mean_born_charge_e": -2.59}, "F": {"coordination": 2.9, "bond_A": 2.185, "bader_charge_e": -0.81, "mean_born_charge_e": -1.51, "shift_against_O_pm_per_MV_per_cm": -0.03}}, "vacancies'_and_guest_anions'_sites": [{"what": "F", "bonded_sites": ["Hf", "Sc", "Zr"], "nearest_dopant_A": 2.0}, {"what": "F", "bonded_sites": ["Hf", "Sc", "Zr"], "nearest_dopant_A": 2.0}], "effective_polar_frequency_per_cm": 349, "ions'_part_of_the_permittivity_33": {"linear": 14.2, "between fields of ±1 MV/cm": 14.2}}}}, "changes": {"from": "Hf0.5Zr0.5O2, stress-free", "the polar phase's mean static permittivity": {"r²SCAN+rVV10": -0.7, "r²SCAN": -0.6, "PBEsol": -0.6, "LDA": -0.6, "HSE06": -0.6, "methods_agree_on_the_sign": "yes"}, "the polar phase's e33, in C/m²": {"r²SCAN+rVV10": 0.13, "r²SCAN": 0.11, "PBEsol": 0.12, "LDA": 0.12, "HSE06": 0.11, "methods_agree_on_the_sign": "yes"}, "the polar phase's d33 with its plane clamped, in pm/V": {"r²SCAN+rVV10": 0.28, "r²SCAN": 0.26, "PBEsol": 0.27, "LDA": 0.31, "HSE06": 0.21, "methods_agree_on_the_sign": "yes"}, "the tetragonal phase's mean static permittivity": {"r²SCAN+rVV10": -3.1, "r²SCAN": -9.9, "PBEsol": -2.4, "LDA": 1.1, "HSE06": -1.4, "methods_agree_on_the_sign": "no"}, "the monoclinic phase's mean static permittivity": {"r²SCAN+rVV10": -0.5, "r²SCAN": -0.4, "PBEsol": -0.4, "LDA": -0.5, "HSE06": -0.4, "methods_agree_on_the_sign": "yes"}}, "r²SCAN+rVV10_structure_of_the_polar_phase": {"cell_A": [[10.494, 0.0, 0.0], [0.0, 10.075, 0.0], [0.0, 0.0, 10.136]], "fractional_positions": {"Sc": "0.9776 0.9808 0.9934; 0.7723 0.4793 0.7449", "Hf": "0.9836 0.9901 0.5017; 0.0168 0.7603 0.2504; 0.9819 0.4929 0.5022; 0.0154 0.2570 0.7503; 0.7344 0.7573 0.4995; 0.7331 0.2591 0.5017; 0.5089 0.7617 0.7455; 0.5149 0.7598 0.2503; 0.4875 0.4919 0.9996; 0.4853 0.4908 0.5011; 0.5185 0.2608 0.7503; 0.2646 0.9901 0.2497; 0.2320 0.7602 0.0011; 0.2331 0.7589 0.4993; 0.2418 0.2629 0.9966", "Zr": "0.0143 0.7559 0.7509; 0.9839 0.4908 0.9976; 0.0138 0.2633 0.2580; 0.7667 0.9913 0.7497; 0.7683 0.9933 0.2507; 0.7364 0.7622 0.0088; 0.7660 0.4929 0.2509; 0.7364 0.2579 0.0002; 0.4836 0.9918 0.9985; 0.4845 0.9921 0.4995; 0.5160 0.2589 0.2506; 0.2617 0.9918 0.7517; 0.2661 0.4926 0.7489; 0.2663 0.4933 0.2485; 0.2345 0.2582 0.5001", "O": "0.8630 0.8513 0.8747; 0.8827 0.8534 0.6240; 0.8684 0.8552 0.3759; 0.8804 0.8497 0.1271; 0.9322 0.5877 0.8195; 0.8174 0.5896 0.5658; 0.9357 0.5895 0.3188; 0.8144 0.5874 0.0667; 0.8718 0.3476 0.8751; 0.8834 0.3518 0.6238; 0.8668 0.3553 0.3768; 0.8863 0.3550 0.1261; 0.9343 0.0863 0.8134; 0.8150 0.0877 0.5658; 0.9364 0.0899 0.3205; 0.8191 0.0895 0.0706; 0.6142 0.8848 0.8750; 0.6326 0.8913 0.6258; 0.6162 0.8932 0.3754; 0.6319 0.8963 0.1267; 0.5674 0.6593 0.5710; 0.6844 0.6629 0.3173; 0.5672 0.6606 0.0690; 0.6173 0.3938 0.8760; 0.6323 0.3923 0.6246; 0.6174 0.3954 0.3762; 0.6344 0.3945 0.1255; 0.6817 0.1577 0.8200; 0.5665 0.1596 0.5703; 0.6843 0.1614 0.3208; 0.5655 0.1595 0.0695; 0.3642 0.8543 0.8735; 0.3815 0.8544 0.6240; 0.3660 0.8542 0.3738; 0.3825 0.8556 0.1241; 0.4396 0.5902 0.8185; 0.3183 0.5909 0.5687; 0.4358 0.5900 0.3193; 0.3172 0.5895 0.0668; 0.3691 0.3561 0.8741; 0.3844 0.3548 0.6245; 0.3668 0.3569 0.3740; 0.3861 0.3562 0.1223; 0.4329 0.0903 0.8182; 0.3149 0.0885 0.5681; 0.4329 0.0889 0.3181; 0.3115 0.0904 0.0686; 0.1157 0.8905 0.8753; 0.1325 0.8939 0.6239; 0.1171 0.8956 0.3759; 0.1330 0.8936 0.1269; 0.1847 0.6585 0.8213; 0.0690 0.6588 0.5691; 0.1849 0.6619 0.3194; 0.0676 0.6578 0.0722; 0.1192 0.3926 0.8757; 0.1325 0.3941 0.6256; 0.1159 0.3971 0.3766; 0.1359 0.3847 0.1249; 0.1829 0.1608 0.8229; 0.0663 0.1594 0.5687; 0.1831 0.1610 0.3151", "F": "0.6852 0.6565 0.8161; 0.0647 0.1574 0.0654"}}, "notes_on_the_results": {"doubts": ["In r²SCAN+rVV10 the tetragonal cell would deform if it were wholly free, so its permittivity is only that of a held cell. The other methods weren't tested for that."]}, "run_times": ["one phase's search with PET-MAD, and its r²SCAN+rVV10 relaxations in our DFT code, 6 runs (96 atoms): 696 to 3,701 s each on 8 vCPUs (AMD EPYC, Intel Xeon).", "r²SCAN+rVV10 relaxations and responses to fields and strains, for 3 phases, in our DFT code (96 atoms): 6,161 s on 16 vCPUs (Intel Xeon).", "the phases relaxed again in r²SCAN, in our DFT code, with steps from PET-MAD (96 atoms): 117 s on 8 vCPUs (AMD EPYC).", "r²SCAN relaxations and responses to fields and strains, for 3 phases, in our DFT code (96 atoms): 5,340 s on 16 vCPUs (Intel Xeon).", "the phases relaxed again in PBEsol, in our DFT code, with steps from PET-MAD (96 atoms): 114 s on 8 vCPUs (Intel Xeon).", "PBEsol relaxations and responses to fields and strains, for 3 phases, in our DFT code (96 atoms): 1,570 s on 16 vCPUs (Intel Xeon).", "the phases relaxed again in LDA, in our DFT code, with steps from PET-MAD (96 atoms): 130 s on 8 vCPUs (Intel Xeon).", "LDA relaxations and responses to fields and strains, for 3 phases, in our DFT code (96 atoms): 1,755 s on 16 vCPUs (Intel Xeon).", "HSE06 relaxations and responses to fields and strains, for 3 phases, in our DFT code (96 atoms): 15,434 s on 16 vCPUs (Intel Xeon)."]}